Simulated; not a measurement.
{"reaction": "[Sn(H₃SiO₄)(H₂O)₃]⁺ ⇌ [Sn(H₃SiO₄)(OH)(H₂O)₂] + H⁺", "what": "Loss of a proton from Sn(II) with 1 × silicate, at a net charge of +1", "ligand": {"name": "silicate", "as_a_neutral_molecule": "H₄SiO₄", "SMILES_without_its_movable_protons,_and_with_its_donors_numbered": "[O-:1][Si]([O-:2])([O-:3])[O-:4]"}, "about": "An equilibrium in water at 25 °C and infinite dilution, of the sort that decides what wet etches, cleans and polishes dissolve and keep in solution. A complex here has one central atom, and is given in its lowest form found, with whatever number of bound waters that has. Ions and ligands are crossed to fill series, so many of these species would really precipitate, polymerise or react further, or form too slowly to be seen, and none of that is considered.", "series": ["Loss of a proton from M(II) with 1 × silicate, at a net charge of +1", "Loss of a proton from Sn(II) with 1 × L, at a net charge of +1", "Loss of a proton from Sn(II) with n × silicate, at a net charge of +2 − n", "Loss of a proton from Sn(II) with 1 × silicate, at a net charge of q"], "method": {"solvent": "There are two models of the water, both inside a continuum. The fuller one gives each solute 12 explicit outer waters, beyond any that are bound to its centre. The other has no outer waters. The continuum has no hydrogen bonds, and hydrates small or highly charged ions too weakly, so without outer waters a reaction that neutralises charge is often too favourable by many powers of ten.", "structures": "The learned potential OrbMol-v2, with a cheap continuum and corrections from DFT, searched the number of bound waters, the donors, the protons' places, the shape and the conformation. The lowest forms were then relaxed in B3LYP-D4 by PySCF, in C-PCM water with SMD's radii, with def2-SVP on H to F, def2-TZVP on heavier atoms (less the main groups' f functions), and diffuse functions on N, chalcogens and halogens. They were ranked by their free energy in ωB97M-V, the main method, less 8 kJ/mol for each bound water, which is our estimate of its gain from outer waters. The lowest was given outer waters, as were any close second and any likely form with one or two more bound waters, which may last only among outer ones. The lowest of those was then taken, by that method and the potential's vibrations, or by DFT's own where those were in doubt. It's used in every method. The model with no outer waters uses the form from which that cluster was begun, which needn't be its own lowest. Except under its clusters, a species is described below as it is with no outer waters.", "outer_waters": "The learned potential searched about 250 arrangements of the outer waters on that form, and B3LYP-D4 relaxed the whole of the likeliest cluster in which the solute keeps its protons and ligands. Its vibrations are from one-sided differences of DFT's forces, less the potential's estimate of their anharmonic error. A solute X has the chemical potential of X(H₂O)₁₂, less that of (H₂O)₁₂ at a twelfth of the liquid's concentration. One minimum so stands for the liquid's many arrangements. Bound waters may come off as it relaxes, which leaves more than 12 outer ones, and those further ones are subtracted at water's own chemical potential. The solute's conformation isn't searched again among the waters, so it may keep an inner hydrogen bond that they would really open. A free ligand, or an ion with only water's ligands, usually has the mean of two or three independent searches. Any CCSD(T) value with outer waters is ωB97M-V's, plus what CCSD(T) changes in the reaction without them, in which each proton is for this counted as H₃O⁺ less H₂O. There is none if a species has another form among the waters.", "free_energies": "All methods share the terms for nuclear motion: a rigid rotor with B3LYP-D4's unscaled harmonic vibrations, from differences of its forces, with Grimme's free-rotor entropy for modes under about 100 cm⁻¹. Small imaginary wavenumbers, which waters' nearly free turns often give, count as real. The terms include the spin's multiplicity and the symmetry number, which for a complex and its clusters is that of its donors on the nearest ideal polyhedron, halved if it's chiral and its ligand isn't. A linear complex has the whole molecule's, if that is larger. Other forms, conformers and orbital degeneracy aren't counted. Solutes are at 1 mol/L, and water is the pure liquid.", "energies": "Final energies are single points by PySCF, in the def2-TZVPD basis with density fitting, in SMD's continuum of water at 25 °C, with SMD18's radii for Br and I and at least 2 Å for each metal. Elements past Kr have def2's scalar-relativistic core potentials, and there is no other relativity, no spin–orbit coupling and no counterpoise correction. The second continuum is C-PCM, with 1.2 times the van der Waals radii (1.32 Å for H, and at least 2.4 Å for metals) and no surface tensions. The values in a vacuum are on the same structures. There most ions with two or more negative charges don't bind their last electrons, which only the basis holds in. CCSD(T) is a composite estimate of its basis limit in a vacuum, with ωB97M-V's solvation energy added: Hartree–Fock in quadruple zeta, MP2's correlation extrapolated from triple and quadruple zeta (both by PySCF), and Psi4's DLPNO-CCSD(T) less its local MP2 in triple zeta, with its normal cut-offs, but for a tight one on pairs and looser ones on triples. The bases are jun-cc-pV(n+d)Z for H, B to F and Al to Cl, cc-pwCVnZ for the d block, and aug-cc-pwCVnZ less its highest diffuse shell for the heavier p block, with core potentials from Cu on. The d block's outer cores and the heavier p block's d shells are correlated, and other cores are frozen. On 14 small reactions of ours, the local approximation was 0.014 eV (0.6% of their mean size) from canonical CCSD(T) on average, and at most 0.04 eV (3%), and bound every complex a little too weakly.", "water": "With outer waters, a water molecule's chemical potential is the step from (H₂O)₁₂ to (H₂O)₁₃, by the means of about 16 searches of each. Without them, it's that of one molecule in the continuum, at 55.34 mol/L.", "protons": "With outer waters, the proton's chemical potential is calculated, as the step from (H₂O)₁₂ to H⁺(H₂O)₁₂. Without them it isn't calculated: its hydration free energy is −1112.5 kJ/mol, which Tissandier and colleagues derived from measurements (as given by Kelly, Cramer and Truhlar, J. Phys. Chem. B 111, 408).", "properties": "Charges, spins and Wiberg's bond orders are of ωB97M-V's orbitals in SMD, in intrinsic atomic orbitals that are built on the free atoms' Hartree–Fock orbitals. The frontier levels are that calculation's too, where the lowest empty one is often a diffuse state, and the dipole is about the centre of mass.", "tests": "Of 464 species that were searched again with twice the starts, 13 came out over 14 kJ/mol lower with outer waters, which is 2.5 powers of ten in a constant, and 13 as much higher. The largest fall was 25 kJ/mol. Of 925 searches of outer waters on ions that had several, 1 ended over 25 kJ/mol above their middle one, or the lower of two. Such a stray is left out, but wouldn't be noticed in a complex with a ligand, which nearly always has only one. In 189 reactions with no outer waters, ωB97M-V/def2-QZVPPD was 2.9 kJ/mol from the main method on average (4.2% of their free energies' mean size). In 189 reactions with no outer waters, ωB97M-V by Psi4 was 0.9 kJ/mol from the main method on average (1.3% of their free energies' mean size).", "runs": "The runs below include those on rival forms, whose warnings needn't apply to the forms that are used."}, "results": [{"model": "with 12 outer waters", "equation": "[Sn(H₃SiO₄)(H₂O)₃]⁺ ⇌ [Sn(H₃SiO₄)(OH)(H₂O)₂] + H⁺", "known_error": "Against 183 pKa values of complexes and oxoacids that were measured, or follow from measured constants, ωB97M-V's values with 12 outer waters were 1.6 powers of ten off on average (26% of their mean size), with a mean error of −0.3. The other methods' average misses were: PBE0-D3(BJ) 2.2, r²SCAN-D4 2.6, CCSD(T) 2.1 (on 81). Between like-charged cases that differ only in the ion or the ligand, the 1548 changes were off by 55% of their measured mean size, and 90% of the 1221 of a power of ten or more had the right sign. Within one oxidation state, the 563 changes were off by 80% of their measured mean size, and 85% of the 362 of a power of ten or more had the right sign. The check of ωB97M-V, whose marks were 2 powers of ten, 50% and 85%, was missed. For the 50 with this case's charges, the mean error was −0.1, with a standard deviation of 2.5. For the 5 with this ion, the mean error was −0.6, with a standard deviation of 1.8. For the 2 with this ligand, the mean error was +1.0.", "scatter": "Independent searches of one solute's outer waters scatter by about 6 kJ/mol, which here is a standard deviation of about 1.4 in the value.", "pKa": {"ωB97M-V": 4.7, "PBE0-D3(BJ)": 3.0, "r²SCAN-D4": 2.0}, "agreement": "The 3 methods agree in sign, and span 2.7, or 57% of ωB97M-V's value. They share the structures and the model of the water, whose errors aren't in that spread."}, {"model": "with no outer waters", "equation": "[Sn(H₃SiO₄)(H₂O)₄]⁺ ⇌ [Sn(H₃SiO₄)(OH)(H₂O)₂] + H₂O + H⁺", "known_error": "Against 184 pKa values of complexes and oxoacids that were measured, or follow from measured constants, ωB97M-V's values with no outer waters were 3.7 powers of ten off on average (61% of their mean size), with a mean error of −1.6. The other methods' average misses were: PBE0-D3(BJ) 3.7, r²SCAN-D4 3.6, LC-ωPBE-D3(BJ) 3.8, CCSD(T) 4.3 (on 98). Between like-charged cases that differ only in the ion or the ligand, the 1583 changes were off by 91% of their measured mean size, and 87% of the 1256 of a power of ten or more had the right sign. Within one oxidation state, the 564 changes were off by 118% of their measured mean size, and 85% of the 363 of a power of ten or more had the right sign. The check of ωB97M-V, whose marks were 2 powers of ten, 50% and 85%, was missed. For the 50 with this case's charges, the mean error was −2.6, with a standard deviation of 3.1. For the 5 with this ion, the mean error was −3.4, with a standard deviation of 1.6. For the 2 with this ligand, the mean error was +2.7.", "pKa": {"ωB97M-V": -0.6, "PBE0-D3(BJ)": 1.9, "r²SCAN-D4": 0.5, "LC-ωPBE-D3(BJ)": 1.5, "CCSD(T)": 0.6}, "agreement": "The 5 methods differ in sign, and span 2.5. They share the structures and the model of the water, whose errors aren't in that spread.", "in_another_continuum": {"ωB97M-V in C-PCM": -2.1}}], "free_energy's_parts_kJ_per_mol": {"ωB97M-V energy in a vacuum": 965.0, "ωB97M-V SMD solvation": 214.4, "the protons' cited hydration": -1112.5, "B3LYP-D4 nuclear motion, with spin and symmetry": -70.2, "total with no outer waters": -3.4, "ωB97M-V change to the model with outer waters": 30.4, "total with 12 outer waters": 27.0}, "species": [{"species": "[Sn(H₃SiO₄)(H₂O)₄]⁺", "spin": "singlet", "coordination_number": 5, "shape": "irregular, and nearest to square pyramidal", "opposite_each_other": ["H₂O and H₂O"], "bonds_to_the_centre": [{"donor": "O of H₃SiO₄", "B3LYP-D4_lengths_Å": [2.11], "ωB97M-V_bond_orders": [0.56]}, {"donor": "H₂O", "B3LYP-D4_lengths_Å": [2.34, 2.431, 2.738, 2.886], "ωB97M-V_bond_orders": [0.33, 0.27, 0.15, 0.11]}], "ωB97M-V_charges_e": {"Sn": 1.18, "H₃SiO₄": -0.64, "H₂O, on average": 0.12}, "the_ligands'_movable_protons_are_on": {"O": 3}, "most_positive_proton": {"on": "O", "ωB97M-V_charge_e": 0.432, "B3LYP-D4_bond_length_Å": 0.972}, "ωB97M-V_levels_eV": {"highest filled": -9.8, "lowest empty": 0.534}, "ωB97M-V_dipole_D": 13.26, "ωB97M-V_SMD_solvation_energy_kJ_per_mol": -366.3, "CCSD_T1_diagnostic": 0.0126, "B3LYP-D4_zero_point_energy_kJ_per_mol": 377.0, "symmetry_number": 1, "searched": {"relaxations by the learned potential": 660, "constitutions ranked by DFT": 41, "forms that DFT began to relax": 14}, "other_forms": [{"form": "[Sn(H₃SiO₄)(H₂O)₃]⁺", "spin": "singlet", "shape": "seesaw", "donors": {"O of H₃SiO₄": 1, "H₂O": 3}, "the_ligands'_movable_protons_are_on": {"O": 3}, "free_energy_above_it_with_no_outer_waters_kJ_per_mol": {"ωB97M-V": -11.9, "PBE0-D3(BJ)": -10.5, "r²SCAN-D4": -9.3, "LC-ωPBE-D3(BJ)": -14.0}}, {"form": "[Sn(H₃SiO₄)(H₂O)₂]⁺", "spin": "singlet", "shape": "trigonal pyramidal", "donors": {"O of H₃SiO₄": 1, "H₂O": 2}, "the_ligands'_movable_protons_are_on": {"O": 3}, "free_energy_above_it_with_no_outer_waters_kJ_per_mol": {"ωB97M-V": -10.0, "PBE0-D3(BJ)": -11.4, "r²SCAN-D4": -6.8, "LC-ωPBE-D3(BJ)": -15.3}}], "B3LYP-D4_harmonic_wavenumbers_cm⁻¹": "22 40 59 69 86 94 107 116 128 131 138 146 173 178 203 208 224 230 236 268 285 297 316 334 361 369 372 388 404 437 450 560 600 628 762 797 843 853 901 913 988 1039 1565 1567 1572 1586 3296 3566 3734 3748 3764 3782 3799 3814 3817 3827 3844", "B3LYP-D4_atoms_Å": "Sn 0.000 0.000 0.000; O -1.250 0.264 -1.679; Si -2.109 -0.718 -2.606; O -3.118 -1.524 -1.547; O -2.983 0.021 -3.781; O -1.206 -1.795 -3.455; O -1.531 1.681 0.858; O 0.520 -2.347 -1.311; O -1.702 -1.429 0.732; O 0.045 -0.248 2.875; H -3.651 -2.264 -1.877; H -3.676 0.644 -3.516; H -0.491 -2.181 -2.906; H -1.710 1.608 1.811; H -2.402 1.652 0.425; H 0.270 -3.120 -0.778; H 1.475 -2.441 -1.458; H -1.399 -2.285 1.078; H -2.331 -1.625 -0.013; H 0.612 0.448 3.242; H -0.822 -0.091 3.281", "its_clusters_with_outer_waters": [{"its_form_in_this_cluster": {"form": "[Sn(H₃SiO₄)(H₂O)₃]⁺", "spin": "singlet", "shape": "seesaw", "donors": {"O of H₃SiO₄": 1, "H₂O": 3}, "the_ligands'_movable_protons_are_on": {"O": 3}}, "hydrogen_bonds_given_to_the_outer_waters": 9, "hydrogen_bonds_taken_from_them": 4, "ωB97M-V_charge_on_them_e": 0.47, "B3LYP-D4_bonds_to_the_centre_Å": {"O of H₃SiO₄": [2.057], "H₂O": [2.301, 2.473, 2.592]}, "ωB97M-V_chemical_potential_less_that_with_no_outer_waters_kJ_per_mol": -15.8}], "the_first_cluster's_B3LYP-D4_atoms_Å": "Sn 0.000 0.000 0.000; O -1.279 -0.120 -1.607; Si -2.443 -0.865 -2.420; O -3.405 -1.781 -1.437; O -3.435 0.211 -3.164; O -1.829 -1.826 -3.607; O -1.888 1.179 1.078; O 1.126 -2.077 -1.066; O -1.107 -1.701 1.085; O -0.327 -1.369 3.621; H -3.235 -2.750 -1.337; H -3.914 0.849 -2.582; H -0.837 -1.827 -3.711; H -1.807 1.180 2.064; H -2.739 0.693 0.897; H 0.569 -2.859 -0.842; H 1.952 -2.177 -0.519; H -0.846 -1.701 2.047; H -0.917 -2.608 0.725; H -0.516 -2.024 4.310; H -0.888 -0.578 3.828; O -2.699 -4.377 -4.050; H -1.967 -4.878 -4.441; H -2.368 -3.446 -3.980; O 2.310 -0.933 2.781; H 1.400 -1.102 3.112; H 2.901 -1.034 3.561; O -1.958 0.781 3.789; H -1.957 1.464 4.476; H -2.893 0.449 3.720; O -4.243 -0.057 0.539; H -4.006 -0.805 -0.057; H -4.598 0.637 -0.062; O 3.251 -2.196 0.580; H 3.510 -3.096 0.828; H 2.898 -1.785 1.414; O -0.573 -4.024 -0.147; H -0.243 -4.799 0.331; H -1.414 -4.301 -0.595; O -2.525 3.347 -0.498; H -2.223 2.674 0.157; H -2.719 4.141 0.023; O -4.655 1.900 -1.376; H -5.428 2.435 -1.612; H -3.952 2.537 -1.084; O -4.443 -0.159 3.286; H -4.443 -0.183 2.300; H -4.586 -1.077 3.564; O 0.844 -1.791 -3.759; H 1.226 -2.553 -4.221; H 1.071 -1.921 -2.805; O 4.096 -1.204 4.905; H 4.080 -2.086 5.310; H 3.922 -0.597 5.642; O -2.921 -4.461 -1.375; H -2.869 -4.598 -2.359; H -3.595 -5.073 -1.042"}, {"species": "[Sn(H₃SiO₄)(OH)(H₂O)₂]", "spin": "singlet", "coordination_number": 4, "shape": "seesaw", "opposite_each_other": ["H₂O and H₂O"], "bonds_to_the_centre": [{"donor": "O of H₃SiO₄", "B3LYP-D4_lengths_Å": [2.124], "ωB97M-V_bond_orders": [0.54]}, {"donor": "OH", "B3LYP-D4_lengths_Å": [2.126], "ωB97M-V_bond_orders": [0.57]}, {"donor": "H₂O", "B3LYP-D4_lengths_Å": [2.561, 2.626], "ωB97M-V_bond_orders": [0.21, 0.2]}], "ωB97M-V_charges_e": {"Sn": 1.11, "H₃SiO₄": -0.72, "OH": -0.55, "H₂O, on average": 0.08}, "the_ligands'_movable_protons_are_on": {"O": 3}, "most_positive_proton": {"on": "O", "ωB97M-V_charge_e": 0.425, "B3LYP-D4_bond_length_Å": 0.972}, "ωB97M-V_levels_eV": {"highest filled": -9.251, "lowest empty": 0.67}, "ωB97M-V_dipole_D": 5.9, "ωB97M-V_SMD_solvation_energy_kJ_per_mol": -121.1, "CCSD_T1_diagnostic": 0.0137, "B3LYP-D4_zero_point_energy_kJ_per_mol": 285.2, "symmetry_number": 1, "searched": {"relaxations by the learned potential": 220, "constitutions ranked by DFT": 19, "forms that DFT began to relax": 9}, "other_forms": [{"form": "[Sn(H₃SiO₄)(OH)(H₂O)]", "spin": "singlet", "shape": "trigonal pyramidal", "donors": {"O of H₃SiO₄": 1, "OH": 1, "H₂O": 1}, "the_ligands'_movable_protons_are_on": {"O": 3}, "free_energy_above_it_with_no_outer_waters_kJ_per_mol": {"ωB97M-V": -8.2, "PBE0-D3(BJ)": -8.1, "r²SCAN-D4": -4.7, "LC-ωPBE-D3(BJ)": -11.7}}, {"form": "[Sn(H₄SiO₄)(OH)₂(H₂O)]", "spin": "singlet", "shape": "seesaw", "donors": {"OH of H₄SiO₄": 1, "OH": 2, "H₂O": 1}, "the_ligands'_movable_protons_are_on": {"O, bound to the centre": 1, "O": 3}, "free_energy_above_it_with_no_outer_waters_kJ_per_mol": {"ωB97M-V": 19.3, "PBE0-D3(BJ)": 15.0, "r²SCAN-D4": 14.4, "LC-ωPBE-D3(BJ)": 17.7}}], "B3LYP-D4_harmonic_wavenumbers_cm⁻¹": "45 72 74 108 117 132 152 157 169 191 205 217 239 255 281 312 319 374 391 398 402 413 455 463 487 731 737 777 810 831 848 888 921 973 1179 1573 1591 3147 3463 3745 3792 3802 3805 3815 3824", "B3LYP-D4_atoms_Å": "Sn 0.000 0.000 0.000; O -1.514 1.386 0.546; Si -1.558 2.344 1.833; O -0.488 3.578 1.489; O -1.112 1.560 3.204; O -3.033 2.972 2.195; O 0.574 -0.139 2.042; O 1.477 2.168 0.122; O -1.842 -1.585 0.810; H 0.902 2.832 0.568; H -2.250 -1.230 1.618; H 1.525 0.017 2.159; H -3.419 3.614 1.580; H -0.419 0.877 2.972; H -0.292 4.225 2.184; H 1.631 2.519 -0.770; H -1.496 -2.456 1.067", "its_clusters_with_outer_waters": [{"hydrogen_bonds_given_to_the_outer_waters": 6, "hydrogen_bonds_taken_from_them": 8, "ωB97M-V_charge_on_them_e": -0.03, "B3LYP-D4_bonds_to_the_centre_Å": {"O of H₃SiO₄": [2.13], "OH": [2.133], "H₂O": [2.466, 2.734]}, "ωB97M-V_chemical_potential_less_that_with_no_outer_waters_kJ_per_mol": -1.5}], "the_first_cluster's_B3LYP-D4_atoms_Å": "Sn 0.000 0.000 0.000; O -1.126 1.686 0.651; Si -1.528 2.296 2.093; O -0.873 3.780 2.363; O -0.960 1.308 3.287; O -3.155 2.485 2.239; O 0.275 -0.587 2.032; O 1.952 1.474 0.315; O -2.382 -1.246 0.499; H 1.874 2.117 1.075; H -2.150 -1.869 1.231; H 1.203 -0.625 2.355; H -3.691 1.651 2.133; H -0.451 0.522 2.889; H -1.036 4.498 1.690; H 2.036 2.064 -0.478; H -2.626 -1.805 -0.255; O 1.696 1.697 4.462; H 2.109 0.885 4.088; H 0.748 1.612 4.239; O -4.336 0.078 2.061; H -3.773 -0.374 1.395; H -3.950 -0.221 2.919; O -1.441 -2.433 2.757; H -0.669 -1.826 2.549; H -1.075 -3.322 2.875; O 2.959 5.046 0.416; H 2.681 4.475 1.170; H 3.920 5.133 0.503; O -2.830 -0.579 4.320; H -2.218 0.160 4.112; H -2.384 -1.354 3.912; O 2.822 -0.526 3.211; H 3.456 -0.337 2.473; H 3.174 -1.295 3.683; O -0.729 3.557 -1.327; H 0.239 3.522 -1.490; H -0.890 2.862 -0.642; O 2.058 3.428 -1.573; H 2.465 4.085 -0.951; H 2.602 3.433 -2.374; O -1.219 5.582 0.409; H -1.006 4.938 -0.319; H -0.491 6.222 0.405; O 4.273 0.201 1.027; H 4.456 -0.531 0.418; H 3.475 0.653 0.656; O -4.335 4.726 3.323; H -3.943 3.902 2.951; H -5.115 4.427 3.812; O 1.843 3.337 2.264; H 1.971 2.830 3.102; H 0.896 3.610 2.303"}], "run_times": ["a search by a learned potential (OrbMol-v2, with a cheap continuum), with single points by B3LYP-D4 in C-PCM water in PySCF (21 atoms): 242 s on 16 vCPUs (AMD EPYC).", "relaxation of the likeliest forms by B3LYP-D4 in C-PCM water, in PySCF, 5 runs (18 to 21 atoms): 168 to 557 s each on 8 vCPUs (AMD EPYC, Intel Xeon).", "a search by a learned potential (OrbMol-v2, with a cheap continuum), with single points and forces by B3LYP-D4 in C-PCM water in PySCF, 3 runs (20 to 21 atoms): 233 to 269 s each on 16 vCPUs (AMD EPYC, Intel Xeon).", "a search by a learned potential (OrbMol-v2, with a cheap continuum), with single points by B3LYP-D4 in C-PCM water in PySCF (3 atoms): 18 s on 8 vCPUs (AMD EPYC).", "relaxation of the likeliest forms by B3LYP-D4 in C-PCM water, in PySCF (3 atoms): 17 s on 4 vCPUs (AMD EPYC).", "vibrations by B3LYP-D4 in C-PCM water, in PySCF (3 atoms): 5 s on 4 vCPUs (AMD EPYC).", "def2-TZVPD single points in PySCF, in four functionals in SMD water, and in ωB97M-V also in C-PCM and a vacuum, 11 runs (3 to 21 atoms): 11 to 604 s each on 4 vCPUs (AMD EPYC, Intel Xeon).", "vibrations by B3LYP-D4 in C-PCM water, in PySCF, 7 runs (14 to 21 atoms): 187 to 455 s each on 16 vCPUs (AMD EPYC).", "a search of outer waters by a learned potential (OrbMol-v2, with a cheap continuum), 4 runs (50 to 57 atoms): 614 to 930 s each on 32 vCPUs (AMD EPYC, Intel Xeon).", "relaxation with outer waters by B3LYP-D4 in C-PCM water, in PySCF, 4 runs (50 to 57 atoms): 913 to 1,051 s each on 16 vCPUs (AMD EPYC, Intel Xeon).", "def2-TZVPD single points in PySCF, in three functionals in SMD water, 3 runs (53 to 57 atoms): 718 to 937 s each on 32 vCPUs (AMD EPYC).", "vibrations with outer waters by B3LYP-D4 in C-PCM water, in PySCF, 5 runs (53 to 57 atoms): 1,761 to 2,410 s each on 32 vCPUs (AMD EPYC, Intel Xeon).", "a search for forms with more bound waters by a learned potential (OrbMol-v2, with a cheap continuum), with single points by B3LYP-D4 in C-PCM water in PySCF (20 atoms): 60 s on 8 vCPUs (AMD EPYC).", "def2-TZVPD single points in PySCF, in three functionals in SMD water (50 atoms): 1,208 s on 16 vCPUs (Intel Xeon)."]}